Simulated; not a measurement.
{"material": "amorphous SiO₂/largely crystalline HfO₂ with an oxide layer of 50% Sc and 50% Sr", "family": "dipole layers between amorphous silica and largely crystalline hafnia", "design": {"dopant": "Sr", "codopant": "Sc", "share": 50}, "added_cations_1e14_per_cm2": {"Sc": 3.63, "Sr": 3.63}, "method": "Learned potentials made this structure. NEP89 quenched the two films, and PET-MAD relaxed them, and then, with every mass set to 25 u, melted the middle of the stack at 5000 K, held it at 3200 K for 4.5 ps, cooled it to 1400 K in 9 ps and then to 100 K, and relaxed it. r²SCAN at 500 eV (PAW, Γ point, dipole correction) then relaxed it for up to 12 steps, towards 0.12 eV/Å. Atoms tagged 0 stayed where the potentials put them, and those tagged 2 moved as one body. The undoped stacks' and crystalline oxides' values were calculated beforehand in the DFT code, with the same PAW files. A threshold shift is the vacuum step of a blank, which is the same stack with a layer of HfO₂, less this stack's.", "check_against_measurements": "This method missed its check: for six elements, differences between mean shifts were 0.32 V off, where 0.25 was allowed and predicting no change gives 0.44. That supports a large change's direction, and not its size. The other quantities are unchecked. Measured with Sc alone, in other stacks: −0.05 V for a whole film of its oxide, with fixed charge taken out (Adachi et al., ECS Transactions 11(4), 157, 2007). Measured with Sr alone, in other stacks: the most negative of five caps of unknown dose (Kirsch et al., Applied Physics Letters, 2008), whose shifts were 0.25 to 0.6 V in size (Sivasubramani et al., VLSI Symposium 2007).", "limits": "There is no silicon channel, gate metal or fixed charge, and the layer was put at the interface by hand. The potentials have no explicit long-range electrostatics. PET-MAD's energies favour large dipoles more than r²SCAN's do, so it probably exaggerates differences between layers. The slab's free faces can set its gap. The melt's height is fixed by an assumed volume for each oxide, which the added thickness mostly repeats.", "note": "This is one small glass. Its step scatters from glass to glass by 0.6 to 1.2 V, depending on the layer, so only the mean of many is a prediction. A state's shares are as the DFT code divides it among the atoms, and another division would give other shares.", "zero_of_the_shifts": "The blank only adds HfO₂ to HfO₂, which should shift nothing, yet its vacuum step lies 0.26 ± 0.05 V from that of the stack with no layer, for an unknown cause. So the zero of these shifts is unsure by about that much, and those from the blank were mostly more negative than the measured ones.", "threshold_shift_of_all_cells_V": {"mean": -0.715, "standard_error": 0.079, "cells": 128, "mean_from_the_stack_with_no_layer": -0.45}, "r2SCAN": {"vacuum_step_hafnia_less_silica_eV": -0.364, "slab_gap_eV": 3.178, "highest_filled_state_shares": {"O": 0.93, "Si": 0.04, "Hf": 0.0, "Sr": 0.03, "Sc": 0.0}, "lowest_empty_state_shares": {"O": 0.26, "Si": 0.01, "Hf": 0.12, "Sr": 0.0, "Sc": 0.61}, "threshold_shift_V": -1.49, "largest_force_left_eV_per_angstrom": 0.112, "dopants": {"Sc": {"effective_coordination_number": 4.94, "oxygen_bond_angstrom": 2.093, "share_of_its_oxygens_on_Si": 0.35, "share_of_its_oxygens_on_Hf": 0.65}, "Sr": {"effective_coordination_number": 5.11, "oxygen_bond_angstrom": 2.507, "share_of_its_oxygens_on_Si": 0.52, "share_of_its_oxygens_on_Hf": 0.48}}, "Si_O_Si_bridges": 43, "oxygens_on_one_Si": 10, "O_O_bonds": 0}, "structure_from_the_learned_potentials": {"cell_angstrom": [10.5, 10.5, 29.0], "elements": "O O O O O O O O O O Si O O Si O Si O Si Si Si O O Si O Si Si O O O O O O O O O Si Si Si Si O O O O Si Si Si Si O O O O O O Si O Si Si Si O Si Si O O O Si O O O O O O O Hf O O Hf O O O Hf Hf O Hf O Hf Hf Hf Hf O Hf O O Hf O O O Hf Hf Hf O O O O O O O O O O O O Hf Hf O Hf Hf O O O Hf O O Hf O O O O O Hf O O O O O O Hf O O Hf O O O O Hf Sr Sr O O Sr Sc Sc O O O O O Sr O Sc Sc O O", "tags": "000000101001100110010111001110000001011111110011010100101011101010111111111211222211112211212122112222211112221211221211111121212122122122112222111111111111111111", "positions_angstrom": [[5.554, 1.892, 6.266], [6.562, 4.452, 5.757], [10.26, 9.547, 7.703], [0.335, 1.472, 8.822], [4.855, 10.169, 7.63], [3.696, 0.195, 5.289], [9.505, 2.445, 11.24], [0.95, 10.071, 5.376], [9.79, 3.551, 14.111], [6.982, 8.707, 7.731], [5.445, 3.518, 6.56], [10.479, 6.138, 14.354], [4.879, 1.197, 11.01], [2.313, 3.588, 6.193], [0.058, 5.784, 7.968], [3.472, 7.204, 9.63], [1.281, 4.344, 15.692], [0.138, 5.9, 6.354], [1.889, 1.726, 8.425], [5.252, 8.301, 13.269], [4.656, 7.613, 8.535], [2.205, 6.342, 9.12], [10.299, 4.705, 15.125], [8.102, 3.822, 9.568], [2.177, 0.62, 5.749], [10.296, 10.442, 9.031], [6.361, 5.624, 10.166], [2.695, 1.675, 9.813], [8.356, 4.633, 12.088], [8.821, 9.131, 5.672], [3.919, 3.954, 6.102], [5.776, 3.847, 8.15], [0.394, 7.495, 6.004], [2.238, 0.575, 7.358], [6.264, 9.827, 5.49], [6.001, 0.063, 11.211], [7.304, 8.705, 6.117], [3.335, 1.416, 11.252], [0.623, 5.938, 9.448], [9.05, 8.26, 12.019], [8.86, 0.253, 9.749], [4.0, 6.27, 10.812], [3.106, 8.61, 10.404], [3.72, 3.981, 13.038], [7.601, 5.665, 6.2], [6.919, 4.729, 8.954], [8.876, 0.908, 11.263], [5.632, 9.7, 12.524], [7.612, 5.646, 7.822], [2.59, 5.115, 13.064], [9.173, 5.46, 5.753], [1.236, 8.295, 12.35], [2.057, 3.175, 7.741], [10.387, 9.056, 6.16], [0.511, 9.632, 10.269], [5.102, 0.3, 6.146], [5.396, 5.801, 11.426], [5.566, 8.991, 8.496], [3.056, 2.641, 12.288], [2.65, 8.998, 11.905], [9.134, 3.987, 10.828], [7.103, 7.134, 5.663], [5.869, 7.003, 12.435], [1.957, 2.213, 5.327], [10.394, 8.419, 11.252], [1.336, 4.87, 5.843], [5.957, 9.538, 9.966], [5.919, 8.357, 14.689], [4.313, 3.551, 14.496], [0.078, 4.646, 10.313], [5.078, 4.411, 12.198], [7.271, 0.982, 11.57], [4.894, 2.896, 18.376], [7.588, 2.367, 15.459], [1.391, 6.931, 20.123], [1.351, 7.226, 22.178], [8.508, 9.736, 19.334], [1.372, 4.83, 18.752], [8.351, 5.861, 23.654], [10.102, 4.561, 23.283], [4.854, 1.977, 22.181], [4.854, 5.858, 23.65], [8.15, 3.137, 17.266], [8.336, 1.632, 20.144], [0.169, 9.368, 15.874], [10.072, 5.739, 19.496], [6.6, 9.81, 23.28], [6.604, 4.565, 23.281], [3.432, 1.612, 17.961], [6.744, 0.368, 19.551], [6.6, 8.338, 21.888], [0.332, 9.924, 17.743], [1.35, 1.976, 22.182], [3.705, 4.33, 17.291], [1.35, 8.666, 23.703], [8.349, 0.608, 23.658], [4.871, 8.338, 18.53], [10.077, 0.645, 19.505], [10.099, 9.812, 23.281], [3.102, 3.087, 21.897], [10.102, 3.088, 21.895], [8.348, 8.667, 23.7], [4.855, 3.418, 23.708], [6.792, 5.082, 14.635], [4.938, 9.737, 19.929], [6.28, 4.249, 17.424], [4.861, 4.446, 19.721], [4.848, 0.608, 23.653], [10.102, 8.337, 21.891], [3.101, 8.339, 21.891], [3.174, 9.424, 18.108], [8.351, 7.226, 22.176], [3.119, 5.554, 19.655], [3.636, 6.201, 15.343], [4.85, 7.226, 22.176], [3.102, 4.561, 23.283], [1.361, 1.71, 19.939], [1.352, 5.857, 23.652], [6.425, 9.498, 17.869], [6.686, 5.598, 19.466], [9.62, 1.912, 17.89], [4.839, 6.964, 20.064], [1.456, 8.354, 18.574], [1.454, 7.799, 15.942], [8.352, 3.418, 23.708], [1.367, 9.687, 19.989], [10.099, 5.809, 21.696], [8.289, 6.911, 20.006], [8.352, 1.975, 22.183], [4.869, 1.753, 20.081], [1.351, 3.415, 23.711], [3.094, 0.56, 21.697], [6.58, 1.737, 18.019], [3.101, 5.81, 21.697], [10.097, 0.559, 21.698], [3.098, 0.419, 19.596], [4.851, 8.666, 23.704], [6.598, 0.56, 21.697], [5.122, 4.904, 15.725], [8.432, 4.533, 19.044], [1.348, 0.607, 23.655], [6.603, 5.81, 21.693], [6.604, 3.088, 21.894], [3.1, 9.813, 23.281], [1.359, 2.261, 17.013], [6.85, 10.466, 15.7], [9.257, 4.625, 16.379], [6.478, 6.952, 18.02], [8.172, 7.035, 13.773], [2.28, 5.684, 16.778], [8.212, 8.221, 18.058], [9.671, 0.282, 12.472], [2.654, 0.125, 12.022], [8.725, 8.886, 16.058], [3.124, 6.942, 18.187], [0.035, 7.181, 10.227], [0.701, 1.821, 13.223], [10.161, 7.226, 18.17], [7.791, 3.594, 13.836], [1.977, 6.735, 14.038], [0.823, 0.533, 15.192], [3.574, 8.266, 13.089]]}, "structure_after_r2SCAN": {"cell_angstrom": [10.5, 10.5, 29.0], "elements": "O O O O O O O O O O Si O O Si O Si O Si Si Si O O Si O Si Si O O O O O O O O O Si Si Si Si O O O O Si Si Si Si O O O O O O Si O Si Si Si O Si Si O O O Si O O O O O O O Hf O O Hf O O O Hf Hf O Hf O Hf Hf Hf Hf O Hf O O Hf O O O Hf Hf Hf O O O O O O O O O O O O Hf Hf O Hf Hf O O O Hf O O Hf O O O O O Hf O O O O O O Hf O O Hf O O O O Hf Sr Sr O O Sr Sc Sc O O O O O Sr O Sc Sc O O", "tags": "000000101001100110010111001110000001011111110011010100101011101010111111111211222211112211212122112222211112221211221211111121212122122122112222111111111111111111", "positions_angstrom": [[5.554, 1.892, 6.266], [6.562, 4.452, 5.757], [10.26, 9.547, 7.703], [0.335, 1.472, 8.822], [4.855, 10.169, 7.63], [3.696, 0.195, 5.289], [9.425, 2.458, 11.288], [0.95, 10.071, 5.376], [10.011, 3.579, 13.857], [6.982, 8.707, 7.731], [5.445, 3.518, 6.56], [10.709, 6.124, 14.22], [5.006, 1.172, 10.854], [2.313, 3.588, 6.193], [0.058, 5.784, 7.968], [3.502, 7.147, 9.619], [1.585, 4.246, 15.381], [0.138, 5.9, 6.354], [1.889, 1.726, 8.425], [5.317, 8.276, 13.251], [4.656, 7.613, 8.535], [2.269, 6.256, 9.071], [10.571, 4.654, 14.92], [8.099, 3.798, 9.54], [2.177, 0.62, 5.749], [10.296, 10.442, 9.031], [6.429, 5.701, 10.119], [2.722, 1.678, 9.798], [8.465, 4.771, 11.98], [8.821, 9.131, 5.672], [3.919, 3.954, 6.102], [5.776, 3.847, 8.15], [0.394, 7.495, 6.004], [2.238, 0.575, 7.358], [6.264, 9.827, 5.49], [6.07, 0.009, 11.195], [7.304, 8.705, 6.117], [3.472, 1.387, 11.177], [0.69, 5.884, 9.432], [9.058, 8.297, 11.902], [8.87, 0.264, 9.752], [4.058, 6.223, 10.795], [3.108, 8.541, 10.39], [3.952, 3.91, 12.984], [7.601, 5.665, 6.2], [6.919, 4.729, 8.954], [8.93, 0.879, 11.281], [5.584, 9.686, 12.487], [7.612, 5.646, 7.822], [2.821, 5.036, 12.966], [9.173, 5.46, 5.753], [1.275, 8.358, 12.359], [2.057, 3.175, 7.741], [10.387, 9.056, 6.16], [0.549, 9.588, 10.197], [5.102, 0.3, 6.146], [5.478, 5.804, 11.395], [5.566, 8.991, 8.496], [3.268, 2.58, 12.253], [2.713, 8.978, 11.89], [9.171, 3.993, 10.764], [7.103, 7.134, 5.663], [5.935, 6.995, 12.411], [1.957, 2.213, 5.327], [10.459, 8.415, 11.231], [1.336, 4.87, 5.843], [6.021, 9.476, 9.964], [6.033, 8.348, 14.644], [4.604, 3.468, 14.409], [0.141, 4.55, 10.224], [5.276, 4.364, 12.104], [7.346, 0.854, 11.682], [5.288, 2.683, 18.139], [7.919, 2.297, 15.221], [1.769, 6.706, 19.805], [1.751, 6.992, 21.864], [8.894, 9.51, 19.065], [1.725, 4.618, 18.43], [8.75, 5.627, 23.34], [10.501, 4.327, 22.968], [5.253, 1.743, 21.867], [5.253, 5.624, 23.336], [8.531, 2.964, 17.066], [8.721, 1.413, 19.824], [0.501, 9.253, 15.613], [10.453, 5.536, 19.198], [6.999, 9.576, 22.966], [7.004, 4.331, 22.967], [3.83, 1.432, 17.668], [7.136, 0.139, 19.257], [6.999, 8.104, 21.574], [0.641, 9.723, 17.488], [1.75, 1.742, 21.868], [4.04, 4.22, 17.186], [1.75, 8.432, 23.389], [8.749, 0.374, 23.343], [5.245, 8.139, 18.204], [10.461, 0.424, 19.202], [10.499, 9.578, 22.967], [3.502, 2.853, 21.582], [10.501, 2.854, 21.58], [8.748, 8.433, 23.386], [5.254, 3.184, 23.393], [7.064, 5.038, 14.509], [5.315, 9.497, 19.624], [6.648, 4.075, 17.249], [5.264, 4.199, 19.52], [5.247, 0.374, 23.338], [10.501, 8.103, 21.577], [3.501, 8.105, 21.576], [3.55, 9.24, 17.792], [8.75, 6.992, 21.861], [3.546, 5.327, 19.339], [3.951, 6.079, 15.186], [5.25, 6.992, 21.862], [3.502, 4.327, 22.969], [1.753, 1.502, 19.602], [1.752, 5.623, 23.337], [6.829, 9.296, 17.596], [7.056, 5.386, 19.164], [10.0, 1.72, 17.593], [5.239, 6.727, 19.727], [1.83, 8.152, 18.264], [1.81, 7.696, 15.774], [8.752, 3.184, 23.393], [1.768, 9.478, 19.685], [10.498, 5.575, 21.381], [8.662, 6.704, 19.675], [8.751, 1.741, 21.868], [5.278, 1.503, 19.778], [1.75, 3.181, 23.396], [3.493, 0.326, 21.382], [6.969, 1.53, 17.723], [3.501, 5.576, 21.382], [10.496, 0.325, 21.383], [3.486, 0.195, 19.28], [5.25, 8.432, 23.39], [6.998, 0.326, 21.382], [5.445, 4.838, 15.62], [8.808, 4.299, 18.812], [1.748, 0.373, 23.341], [7.002, 5.576, 21.379], [7.004, 2.854, 21.579], [3.499, 9.579, 22.967], [1.746, 2.21, 16.853], [7.21, 10.405, 15.478], [9.61, 4.498, 16.225], [6.84, 6.729, 17.674], [8.348, 7.019, 13.71], [2.56, 5.512, 16.587], [8.586, 8.013, 17.769], [9.856, 0.25, 12.387], [2.794, 0.1, 11.953], [9.064, 8.738, 15.752], [3.489, 6.77, 17.918], [0.192, 7.096, 10.319], [0.896, 1.805, 13.116], [10.544, 7.01, 17.861], [8.022, 3.556, 13.641], [2.218, 6.647, 13.936], [1.143, 0.452, 15.005], [3.635, 8.212, 13.057]]}, "run_times": ["melt and quench of 2 cells with the learned potential PET-MAD, 64 runs (162 atoms): 1,805 to 4,701 s each on 4 vCPUs (AMD EPYC, Intel Xeon).", "r²SCAN relaxation, 128 runs (162 atoms): 118 to 1,779 s each on 16 vCPUs (AMD EPYC, Intel Xeon).", "HSE06 single point, 4 runs (162 atoms): 430 to 992 s each on 16 vCPUs (AMD EPYC, Intel Xeon)."]}